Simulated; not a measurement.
{"formula": "Yb3ScO6", "space_group": "R-3", "property": "orbital make-up of the electronic states", "method": {"name": "r²SCAN, with Löwdin's projections of the states", "program": "our DFT code", "known_error": "In our tests on 61 crystals, our DFT code and VASP agreed within 0.05 eV on a centre and 1 point on a share nine times in ten, but another choice of orbitals often changes a share by 10 to 60% of itself, and typically moves a centre by 0.1 eV, or by 0.3 for an early metal's d and 0.7 for a metal's p."}, "notes": ["Our DFT code projects the states on free atoms' orbitals, made orthogonal by Löwdin's method, and our own script averages over energy, so counts and shares are approximate.", "A shell's centre is the mean energy of the middle 80% of its filled states, over all its element's atoms, and its marks are the means around their 10% and 90% points. Its count includes its share of the bonds, so a formally empty shell has one too.", "What a shell has below the lowest energy that is counted, as in the 2s bands of N, O and F, is left out, so its count can be short.", "Energies are from the valence-band top, and states are counted down to −12 eV. A shell may have gaps between its marks, so its centre is a mean and needn't be a level. Weight in a distant band can pull a mark far out, and the centre too.", "The shares of the highest filled and the lowest empty state are means over any states that are degenerate with them. Those within 0.3 eV can differ, since a flatter band nearby can outweigh that state.", "The rest of the states lies in shells that aren't named, such as most elements' outer s, or in no orbital, as between the atoms. Most metals' empty p shells aren't projected on, so their neighbours' counts and shares take in part of that weight.", "The d shells of Yb and Sc are wide enough to take in part of the neighbours' states, so their weight in the filled states can be too high.", "These states are calculated without spin–orbit coupling, which would split Yb 4f.", "The remaining notes are on the crystal's structure and ground state.", "r²SCAN binds trivalent Yb too weakly, by about 0.6 eV for each Yb atom beyond its usual error, and divalent YbCl₂ by 0.4, in our tests against measurement. It also puts Yb's filled 4f levels too high, which narrows the gap of a compound of divalent Yb or closes it.", "Beside the open 4f shell of trivalent Ce, Eu or Yb, the gap in r²SCAN usually opens at the 4f levels, and was 4 to 8 times too narrow in our tests on five oxides.", "With spin–orbit coupling a gap in r²SCAN is usually too narrow, so it needn't be nearer the real one than the gap without.", "r²SCAN can choose the wrong magnetic order, or give one to a crystal that really has none."], "caution": "The crystal's structure or ground state is in some doubt; see the notes after the results.", "values": {"filled_shells": {"Yb 5d": {"electrons_per_atom": 1.2, "centre_eV": -3.01, "lower_mark_eV": -4.0, "upper_mark_eV": -1.6}, "Yb 4f": {"electrons_per_atom": 13.0, "centre_eV": -1.45, "lower_mark_eV": -2.6, "upper_mark_eV": -0.5}, "Sc 3d": {"electrons_per_atom": 1.2, "centre_eV": -2.98, "lower_mark_eV": -4.0, "upper_mark_eV": -1.6}, "O 2p": {"electrons_per_atom": 4.9, "centre_eV": -2.45, "lower_mark_eV": -3.8, "upper_mark_eV": -1.0}}, "shares_within_0.3_eV_of_the_valence_band_top_percent": {"Yb 4f": 73, "O 2p": 24, "Yb 5d": 1, "the rest": 1}, "shares_within_0.3_eV_of_the_conduction_band_bottom_percent": {"Yb 4f": 91, "O 2p": 7, "Yb 5d": 1, "the rest": 1}, "shares_of_the_highest_filled_state_percent": {"Yb 4f": 63, "O 2p": 35, "Yb 5d": 1, "the rest": 1}, "shares_of_the_lowest_empty_state_percent": {"Yb 4f": 94, "O 2p": 4, "Sc 3d": 1, "Yb 5d": 1}, "other_spins_edge_below_the_valence_band_top_eV": 0.54, "other_spins_edge_above_the_conduction_band_bottom_eV": 3.54, "top_and_bottom_have_opposite_spins": false}, "structure": {"cell": {"a": 9.311, "c": 10.797}, "sites": [["Yb", "18f", 0.0421, 0.2668, 0.2051], ["Sc", "3a", 0, 0, 0], ["Sc", "3b", 0, 0, 0.5], ["O", "18f", 0.0278, 0.2113, 0.4028], ["O", "18f", 0.0278, 0.187, 0.8782]], "relaxed_in": "r²SCAN", "starting_structure": "a guess, made by putting other elements into another crystal's structure, and relaxing or resizing it with learned potentials"}, "ground_state": {"method": "r²SCAN", "program": "our DFT code", "energy_above_hull_meV_per_atom": 12, "magnetic_order": "ferromagnetic", "kind_of_order_is_decided_in_this_method": false}, "notes_on_the_results": {"notes": ["The remaining notes are on the crystal's structure and ground state.", "The magnetic order is undecided, since the lowest states are too close to rank with confidence.", "The gap depends on the order: in r²SCAN and on the same k-points, another state, with opposed spins and no net moment, has a gap that is 0.12 eV wider."]}, "run_times": {"this_property": ["Our DFT code, r²SCAN single point with density of states (20 atoms, 5×5×5 k-mesh, 9×9×9 k-mesh for the density of states, spin-polarised): 2.0 min on 16 vCPUs (Intel Xeon)."]}}